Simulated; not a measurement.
{"formula": "LiGaO2", "space_group": "Pna2_1", "property": "the gap in a hybrid made for molecules, with unscreened exchange at long range", "method": {"name": "a long-range corrected hybrid, starting from the crystal as relaxed in r²SCAN", "program": "dft", "settings": {"hybrid": "CAM-B3LYP"}, "run_in": "CAM-B3LYP", "as_run": ["The DFT code calculated the crystal as relaxed in r²SCAN, with no atom moved, in CAM-B3LYP, which has 19% exact exchange at short range and 65% at long range, with parameters fitted to molecules."], "in_general": "CAM-B3LYP (Yanai et al., 2004) and LC-ωPBE (Vydrov and Scuseria, 2006) lack a crystal's screening. Spin–orbit coupling and zero-point motion are left out. Allowing for those, in our tests CAM-B3LYP's gaps were 1 to 3 eV too wide in semiconductors and main-group oxides, and LC-ωPBE's 4 to 5, reaching 5 and 7 with partly filled d shells. CAM-B3LYP was within about 1 eV in alkali halides and alkaline-earth fluorides. The DFT code gives the levels and the moments. Our own scripts find the band edges, taking levels between the k-mesh's points from a like hybrid of shorter range."}, "notes": ["The DFT code calculated the crystal as relaxed in r²SCAN, with no atom moved, in CAM-B3LYP, which has 19% exact exchange at short range and 65% at long range, with parameters fitted to molecules."], "values": {"band_gap_by_CAM-B3LYP_in_eV": 8.25}, "structure": {"cell": {"a": 5.394, "b": 6.35, "c": 5.007}, "sites": [["Li", "4a", 0.0821, 0.1243, 0], ["Ga", "4a", 0.0828, 0.6261, -0.0042], ["O", "4a", 0.07, 0.6133, 0.6258], ["O", "4a", 0.0911, 0.1374, 0.6053]], "relaxed_in": "r²SCAN", "starting_structure": "a measured one from the Crystallography Open Database"}, "notes_on_the_results": {"notes": ["Band gap (CAM-B3LYP): 8.25 eV, direct, at Γ. r²SCAN's own gap is 3.97 eV, and direct."]}, "run_times": {"this_calculation": ["CAM-B3LYP single point (16 atoms, 36 k-points): 22 s on 16 vCPUs (AMD EPYC).", "The DFT code, double-range-separated hybrid single point with band energies (16 atoms, 36 k-points, bands at 4 k-points): 36 s on 16 vCPUs (Intel Xeon).", "Together these used 15 vCPU-minutes."]}}